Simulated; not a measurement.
{"formula": "MgTi3N", "space_group": "Cmcm", "property": "orbital make-up of the electronic states", "method": {"name": "r²SCAN, with Löwdin's projections of the states", "program": "our DFT code", "known_error": "In our tests on 61 crystals, our DFT code and VASP agreed within 0.05 eV on a centre and 1 point on a share nine times in ten, but another choice of orbitals often changes a share by 10 to 60% of itself, and typically moves a centre by 0.1 eV, or by 0.3 for an early metal's d and 0.7 for a metal's p."}, "notes": ["Our DFT code projects the states on free atoms' orbitals, made orthogonal by Löwdin's method, and our own script averages over energy, so counts and shares are approximate.", "A shell's centre is the mean energy of the middle 80% of its filled states, over all its element's atoms, and its marks are the means around their 10% and 90% points. Its count includes its share of the bonds, so a formally empty shell has one too.", "What a shell has below the lowest energy that is counted, as in the 2s bands of N, O and F, is left out, so its count can be short.", "Energies are from the Fermi level, and states are counted down to −12 eV. A shell may have gaps between its marks, so its centre is a mean and needn't be a level. Weight in a distant band can pull a mark far out, and the centre too.", "Densities of states are of both spins, and are converged to about 5%, except beside narrow peaks and in dips. Those at the Fermi level are averaged over about 0.1 eV, so beside a steep edge they take in its tail.", "The rest of the states lies in shells that aren't named, such as most elements' outer s, or in no orbital, as between the atoms. Most metals' empty p shells aren't projected on, so their neighbours' counts and shares take in part of that weight."], "values": {"filled_shells": {"Ti 3d": {"electrons_per_atom": 2.9, "centre_eV": -1.53, "lower_mark_eV": -5.2, "upper_mark_eV": -0.3}, "N 2p": {"electrons_per_atom": 4.2, "centre_eV": -5.36, "lower_mark_eV": -6.2, "upper_mark_eV": -4.1}}, "states_at_the_fermi_level_per_eV_per_atom": 0.58, "mean_states_per_eV_per_atom_in_ranges_from_the_fermi_level": {"−1.5 to 0 eV": 0.94, "−0.3 to 0 eV": 0.73, "0 to 0.3 eV": 0.65, "0 to 1.5 eV": 0.76}, "shares_at_the_fermi_level_percent": {"Ti 3d": 87, "N 2p": 1, "the rest": 12}, "states_at_the_fermi_level_per_eV_per_atom_of_its_element": {"Ti 3d": 0.84, "N 2p": 0.035}}, "structure": {"cell": {"a": 3.044, "b": 11.653, "c": 8.499}, "sites": [["Mg", "4c", 0, 0.2552, 0.25], ["Ti", "4c", 0, 0.9787, 0.25], ["Ti", "8f", 0, 0.3856, 0.5273], ["N", "4a", 0, 0, 0]], "relaxed_in": "r²SCAN", "starting_structure": "a calculated one from the Alexandria database"}, "ground_state": {"method": "r²SCAN", "program": "our DFT code", "energy_above_hull_meV_per_atom": 108, "magnetic_order": "none"}, "notes_on_the_results": {"notes": ["Within 1.5 eV of the Fermi level the density of states, per eV and atom and averaged over about 0.1 eV, is highest (1.22) at −0.95 eV. It stays above half of that from −1.63 to −0.03 eV, which reaches beyond those 1.5 eV. Within 1.5 eV of the Fermi level it is lowest (0.57) at +0.45 eV."]}, "run_times": {"this_property": ["Our DFT code, r²SCAN single point with density of states (10 atoms, 720 k-points, 3,872-point k-mesh for the density of states): 36 s on 16 vCPUs (AMD EPYC)."]}}